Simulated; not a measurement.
{"formula": "BeSe", "space_group": "F-43m", "property": "elastic stiffness", "method": {"name": "r²SCAN, from the stresses under strains of about 1% with the atoms relaxed, at 0 K", "program": "dft", "known_error": "In our tests of r²SCAN on semiconductors and insulators without moments, the bulk modulus was typically 6% from the measured one (167 crystals), and the shear modulus 4%, mostly too high (57)."}, "notes": ["The constants are the independent ones, in Voigt's notation.", "The first three moduli are a polycrystal's, as Hill's means of Reuss's and Voigt's bounds, and they give the sound speeds and the Debye temperature. The hydrostatic bulk modulus is a single crystal's, in the limit of zero pressure. The minimum conductivity is Cahill's estimate of what vibrations alone would carry in the same solid fully disordered, at high temperature, and isn't the crystal's.", "An elastically stable crystal can still have unstable vibrations.", "The remaining notes are on the crystal's structure and ground state.", "The gap in r²SCAN is typically 20 to 30% too narrow, by our tests."], "structure": {"cell": {"a": 5.163}, "sites": [["Be", "4a", 0, 0, 0], ["Se", "4c", 0.25, 0.25, 0.25]], "relaxed_in": "r²SCAN", "starting_structure": "a calculated one from the Materials Project"}, "values": {"bulk_modulus_GPa": 79.6, "shear_modulus_GPa": 56.9, "young_modulus_GPa": 138, "poisson_ratio": 0.21, "elastically_stable": true, "elastic_constants_GPa": {"C11": 135, "C12": 52.1, "C44": 70.6}, "density_g_per_cm3": 4.25, "hydrostatic_bulk_modulus_GPa": 79.6, "bulk_modulus_bounds_GPa": [79.6, 79.6], "shear_modulus_bounds_GPa": [54.9, 58.9], "universal_anisotropy_index": 0.36, "bulk_over_shear_modulus": 1.4, "young_moduli_along_x_y_z_GPa": [106, 106, 106], "linear_compressibilities_along_x_y_z_per_TPa": [4.19, 4.19, 4.19], "longitudinal_sound_speed_km_per_s": 6.05, "transverse_sound_speed_km_per_s": 3.66, "mean_sound_speed_km_per_s": 4.05, "debye_temperature_K": 467, "minimum_lattice_thermal_conductivity_W_per_m_K": 1.1}, "measured": ["The measured bulk modulus is 92.2 GPa (quoted by Rai et al., Fizika i Tekhnika Poluprovodnikov, 2014).", "Crystals usually soften as they warm, so a modulus that is measured at room temperature tends to lie below the true one at 0 K.", "Measured: bulk modulus 92.2 GPa (zinc blende (B3), powder, 300 K).", "Measured: bulk modulus 92.2 GPa.", "Measured: density 4.315 g/cm³ (sphalerite)."], "ground_state": {"method": "r²SCAN", "program": "dft", "energy_above_hull_meV_per_atom": 0, "magnetic_order": "none"}, "run_times": {"this_property": ["r²SCAN relaxation in a fixed cell for the elastic constants, 2 runs (2 atoms, 8×8×8 k-mesh, 3 steps): 6 s each on 4 vCPUs (AMD EPYC)."]}}